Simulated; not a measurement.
{"material": "amorphous Si₈₆Ba₁₄ oxynitride with 57% N", "family": "silicate glasses and oxynitrides", "design": {"base": "Si", "second": "Ba", "second_percent": 14, "third": null, "third_percent": 0, "fourth": null, "fourth_percent": 0, "nitrogen": 57}, "nominal_atomic_percent": {"Ba": 5.72, "N": 33.71, "O": 25.43, "Si": 35.14}, "method": "One cell of this glass, which learned potentials quenched from the melt and DFT then relaxed. One cell's values scatter about the glass's. Springs kept the hot anions from pairing. So fast a quench leaves more disorder than a real glass has, and the composition may really crystallise or unmix. VASP then calculated the cells in r²SCAN+rVV10 at one k-point, without spin. A cell counts as relaxed if no force is over 0.15 eV/Å. A learned potential proposes how the ions follow a strain or a field, and directions in which it slides are pinned. That can leave one cell's modulus a fifth too high. The moduli are Voigt's averages, an upper bound. Neighbours are counted within 1.32 times the cation's usual distance to its three nearest anions, and their means are over the cations. The mean bond length averages each kind of bond's median. The formation energy is from the elements' crystals and molecules, whose runs had their own cutoff and k-meshes, with no correction. The electrons' responses are plain r²SCAN's. The spectrum is of independent electrons on a finer mesh, with the empty bands raised by HSE06's shift. Tauc's line is fitted where α is 30,000 to 200,000 per cm, and no gap is given where it ends well below the cells' lowest transitions. The index is at 633 nm, from ε∞ in a finite field, with that spectrum's dispersion.", "check_against_measurements": {"summary": "Against measurements on dense films and bulk glasses of oxides and oxynitrides, this method's mean error, and its root-mean-square error in a change, were: density 1% low and 5% (45 cases); Young's modulus 18% low and 21% (29 cases); index 1% high and 3% (34 cases); dielectric constant κ 3% low and 37% (76 cases); Tauc gap 13% low and 23% (31 cases, and 1 with no value). Over amorphous materials of all sorts, they were 1% high and 2% for 50 bond lengths, and 1% high and 13% for 53 coordination numbers. No formation energy or thermal conductivity was compared.", "properties": {"density": {"bar": "met", "least_change_taken_as_resolved": "12%"}, "Young's modulus": {"bar": "missed, with an error in a change of 21% (23% among films), against a bar of 11% and 64% for predicting no change", "least_change_taken_as_resolved": "26%"}, "refractive index": {"bar": "missed, with an error in a change of 4.1% among films, against a bar of 3.5% and 19% for predicting no change", "least_change_taken_as_resolved": "7%"}, "dielectric constant κ": {"bar": "missed, with an error in a change of 37% (45% among films), against a bar of 15% and 90% for predicting no change", "least_change_taken_as_resolved": "45%"}, "Tauc gap": {"bar": "missed, with an error in a change of 23%, against a bar of 9% and 39% for predicting no change", "least_change_taken_as_resolved": "26%"}, "mean bond length": {"bar": "missed, with an error in a change of 2.7% among films, against a bar of 2% and 22% for predicting no change", "least_change_taken_as_resolved": "4%"}, "mean coordination number": {"bar": "missed, with an error in a change of 13% (15% among films), against a bar of 10% and 69% for predicting no change", "least_change_taken_as_resolved": "17%"}}}, "atoms_in_the_cell": {"Ba": 6, "N": 34, "O": 25, "Si": 35}, "density_g_per_cm3": 3.109, "youngs_modulus_gpa": 110.745, "mean_coordination": 4.488, "mean_bond_length_angstrom": 2.008, "formation_energy_ev_per_atom": -1.878, "bulk_modulus_gpa": 72.275, "shear_modulus_gpa": 44.489, "failures": [], "structure_from_the_learned_potential": {"cubic_cell_side_angstrom": 11.278, "positions_angstrom": {"Ba": [[8.497, 9.963, 4.769], [2.342, 0.137, 0.806], [3.912, 2.929, 3.276], [6.912, 8.193, 0.478], [7.725, 5.048, 6.212], [2.502, 6.587, 1.178]], "N": [[8.104, 1.617, 9.492], [4.165, 7.673, 6.745], [5.664, 1.678, 4.842], [4.566, 10.004, 8.121], [0.016, 8.179, 2.601], [1.418, 4.259, 9.561], [5.173, 5.193, 7.732], [11.098, 3.565, 0.64], [6.754, 0.252, 7.085], [6.592, 3.341, 2.868], [9.424, 1.757, 7.385], [4.794, 10.013, 11.066], [0.657, 10.489, 9.227], [7.219, 11.169, 0.71], [4.849, 1.466, 0.757], [9.358, 10.265, 2.332], [9.172, 1.415, 0.764], [6.442, 2.693, 7.429], [9.872, 3.238, 2.773], [9.248, 6.486, 3.954], [4.921, 7.546, 9.557], [2.339, 1.467, 9.79], [6.819, 5.992, 2.265], [10.823, 8.339, 9.737], [8.286, 4.181, 0.581], [6.17, 6.806, 4.617], [1.274, 2.436, 2.768], [1.047, 1.3, 7.272], [2.303, 10.226, 6.61], [10.781, 1.64, 4.841], [2.663, 9.137, 2.59], [9.817, 3.953, 9.54], [0.488, 5.388, 2.742], [8.185, 1.082, 3.444]], "O": [[9.218, 10.579, 10.249], [4.888, 7.811, 2.295], [10.953, 1.547, 9.623], [4.69, 9.143, 4.532], [0.001, 9.931, 0.545], [8.716, 6.363, 10.133], [0.226, 8.501, 7.211], [7.201, 4.473, 9.245], [5.067, 10.539, 2.321], [4.052, 5.486, 3.042], [5.622, 4.234, 0.579], [2.222, 1.102, 4.895], [4.928, 3.08, 9.645], [11.182, 5.994, 10.886], [7.547, 8.465, 3.01], [6.746, 9.553, 9.106], [0.803, 10.949, 3.27], [2.353, 8.41, 8.615], [8.256, 2.898, 5.005], [9.545, 7.938, 0.68], [3.217, 3.477, 0.178], [6.535, 8.903, 6.42], [10.783, 10.729, 6.207], [3.954, 1.253, 6.885], [0.915, 8.831, 4.83]], "Si": [[6.887, 4.369, 1.637], [10.264, 9.135, 1.621], [2.343, 3.067, 10.136], [0.92, 1.241, 3.861], [5.376, 8.061, 5.536], [1.031, 0.89, 8.958], [5.331, 6.403, 3.093], [4.741, 6.717, 8.137], [9.404, 2.232, 4.015], [9.511, 3.045, 1.105], [5.483, 11.188, 0.802], [0.234, 3.722, 2.352], [5.547, 1.492, 6.461], [6.971, 2.234, 3.997], [4.802, 2.931, 0.017], [4.288, 9.235, 2.927], [8.309, 0.571, 10.821], [0.731, 9.633, 6.183], [0.031, 4.384, 10.437], [2.487, 0.69, 6.451], [10.701, 9.984, 10.299], [3.335, 9.09, 7.438], [8.464, 0.309, 1.934], [10.78, 1.124, 6.471], [1.199, 9.306, 3.304], [5.08, 9.259, 9.635], [10.718, 6.592, 3.155], [7.713, 6.954, 3.435], [10.08, 7.126, 10.631], [6.215, 10.017, 7.633], [5.822, 3.889, 8.553], [0.788, 8.834, 8.69], [9.673, 2.312, 9.043], [8.43, 4.719, 10.241], [7.675, 1.503, 7.825]]}}, "structure_relaxed_by_dft": {"cubic_cell_side_angstrom": 11.274, "positions_angstrom": {"Ba": [[8.485, 9.983, 4.78], [2.33, 0.171, 0.838], [3.908, 2.98, 3.303], [6.926, 8.213, 0.48], [7.734, 5.052, 6.208], [2.499, 6.594, 1.159]], "N": [[8.102, 1.613, 9.48], [4.16, 7.661, 6.749], [5.66, 1.685, 4.841], [4.569, 9.995, 8.115], [0.014, 8.176, 2.604], [1.425, 4.264, 9.545], [5.164, 5.183, 7.721], [11.107, 3.571, 0.638], [6.759, 0.242, 7.069], [6.594, 3.363, 2.887], [9.428, 1.752, 7.377], [4.785, 10.011, 11.061], [0.65, 10.487, 9.228], [7.208, 11.171, 0.708], [4.837, 1.472, 0.77], [9.343, 10.259, 2.341], [9.173, 1.414, 0.756], [6.432, 2.68, 7.433], [9.889, 3.225, 2.768], [9.245, 6.472, 3.952], [4.923, 7.544, 9.552], [2.346, 1.464, 9.793], [6.822, 6.004, 2.246], [10.807, 8.342, 9.736], [8.278, 4.166, 0.575], [6.161, 6.79, 4.61], [1.298, 2.433, 2.763], [1.051, 1.3, 7.272], [2.298, 10.217, 6.618], [10.784, 1.641, 4.837], [2.659, 9.129, 2.56], [9.816, 3.948, 9.54], [0.508, 5.381, 2.758], [8.182, 1.09, 3.433]], "O": [[9.201, 10.567, 10.249], [4.897, 7.821, 2.282], [10.945, 1.539, 9.624], [4.672, 9.127, 4.527], [11.273, 9.935, 0.554], [8.71, 6.363, 10.133], [0.228, 8.487, 7.205], [7.198, 4.47, 9.232], [5.05, 10.547, 2.321], [4.043, 5.503, 3.011], [5.612, 4.233, 0.591], [2.222, 1.096, 4.895], [4.912, 3.09, 9.647], [11.182, 5.994, 10.886], [7.549, 8.468, 3.031], [6.751, 9.544, 9.103], [0.808, 10.946, 3.266], [2.35, 8.41, 8.626], [8.259, 2.891, 5.014], [9.548, 7.929, 0.692], [3.2, 3.477, 0.191], [6.526, 8.885, 6.414], [10.782, 10.721, 6.202], [3.956, 1.234, 6.884], [0.925, 8.824, 4.822]], "Si": [[6.888, 4.374, 1.641], [10.257, 9.133, 1.63], [2.344, 3.069, 10.127], [0.926, 1.243, 3.857], [5.361, 8.038, 5.532], [1.033, 0.892, 8.961], [5.334, 6.408, 3.077], [4.735, 6.706, 8.139], [9.405, 2.232, 4.011], [9.516, 3.042, 1.102], [5.473, 11.19, 0.798], [0.251, 3.719, 2.351], [5.542, 1.483, 6.457], [6.97, 2.236, 3.998], [4.789, 2.936, 0.024], [4.282, 9.232, 2.92], [8.298, 0.575, 10.811], [0.735, 9.623, 6.177], [0.038, 4.386, 10.427], [2.485, 0.681, 6.453], [10.692, 9.988, 10.301], [3.335, 9.077, 7.439], [8.466, 0.311, 1.928], [10.787, 1.124, 6.466], [1.203, 9.301, 3.296], [5.076, 9.257, 9.628], [10.724, 6.583, 3.163], [7.711, 6.948, 3.435], [10.077, 7.124, 10.633], [6.215, 10.007, 7.627], [5.818, 3.881, 8.547], [0.782, 8.83, 8.691], [9.671, 2.309, 9.035], [8.427, 4.713, 10.233], [7.675, 1.494, 7.813]]}}, "run_times": ["melt and quench on the learned potential PET-MAD-S 1.6 (with VASP's single points, to correct its pressure), 6 runs (100 to 103 atoms): 7,738 to 10,565 s each on 4 vCPUs (AMD EPYC).", "r²SCAN+rVV10 relaxation in VASP, 6 runs (100 to 103 atoms): 206 to 799 s each on 16 vCPUs (AMD EPYC, Intel Xeon).", "r²SCAN response to a field in VASP, 4 runs (100 to 103 atoms): 1,222 to 1,851 s each on 16 vCPUs (AMD EPYC).", "r²SCAN+rVV10 force constants in VASP, 4 runs (100 to 103 atoms): 320 to 706 s each on 16 vCPUs (AMD EPYC).", "r²SCAN+rVV10 elastic constants in VASP, 6 runs (100 to 103 atoms): 671 to 1,185 s each on 16 vCPUs (AMD EPYC, Intel Xeon).", "HSE06 levels in VASP, 4 runs (100 to 103 atoms): 178 to 261 s each on 16 vCPUs (AMD EPYC, Intel Xeon).", "r²SCAN optical spectrum in VASP, 4 runs (100 to 103 atoms): 519 to 590 s each on 16 vCPUs (AMD EPYC, Intel Xeon)."]}